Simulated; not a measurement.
{"material": "amorphous SiO₂", "defect": "Bi in place of Si", "method": "These results are calculated by density functional theory, in the hybrid HSE06 unless a key names another functional. The film is modelled by 6 periodic cells, with no surface, which were chosen from 12 for a low energy, a wide gap and few dangling bonds. First the learned potential PET-MAD-S 1.6 quenched them from the melt at about 80 K/ps, with springs to keep hot anions from pairing. r²SCAN then aged each by keeping whichever of over 100 local disturbances lowered it, and r²SCAN+rVV10 relaxed it to zero stress. Plain r²SCAN then relaxed its atoms once more. Each site is a random Si atom of a cell. The film only relaxes about the defect, and isn't melted or annealed with it, so an impurity that was there during growth may be bonded otherwise. Our plane-wave PAW DFT code relaxed each charge at fixed volume and spin, first in r²SCAN (500 eV) from distorted starts and from the neighbouring charges' structures, and then in HSE06 (450 eV) from the best of those, at the k-point (¼, ¼, ¼), with Γ too for the band edges. Spin–orbit coupling and zero-point motion are left out. Charged cells have Kumagai and Oba's correction, and vertical levels that of Gake et al., both in our own code, with the film's dielectric constants from perturbation theory in r²SCAN, at Γ in one to three of its cells.", "known_error": "In our tests, mostly on vacancies, H and main-group guests in oxides and nitrides, a site's thermodynamic level in HSE06 moved by 0.05 eV in VASP at the same structures (root mean square), by 0.2 in a cell four times as large, and by 0.2 with 60% more starts, which moved a mean of six sites by 0.1. Most hardly moved, and a few by 1 eV or more. Those starts moved HSE06's vertical levels by 0.4 eV, and formation energies in both HSE06 and r²SCAN by 0.2, apart from two sites in Si₃N₄. Where we compared them, HSE06's gaps of such cells lay from about 1.5 eV under measured ones (SiO₂ and AlN) to about 1 over (Nb₂O₅), so whether a level near an edge is in a real film's gap isn't settled.", "check_against_measurements": "In HSE06, eleven vertical levels in amorphous oxides were 0.9 eV from measured absorption, photoemission and detrapping energies (root mean square), which misses our bar of 0.6, though an absorption also has the attraction that these leave out. The error in a change was 1.2 eV, against 2.1 for predicting none. HSE06's thermodynamic levels in two silicate glasses failed against redox potentials in melts: under 80% of pairs were in order, and changes were worse than predicting none. A melt compensates each charge and these cells don't, and the errors follow the defect's charge, by about 1 eV for each unit.", "warnings": ["Some of these results are doubtful; see the notes after them."], "definitions": "A level is the Fermi level at which two relaxed charges are equal in energy, whatever barrier lies between them. A vertical level keeps the atoms of its first charge, and has no attraction between electron and hole. Each method's edges are its own highest filled and lowest empty levels of the same cell with nothing added. They can be tail states, and they and the film's own traps can lie on the miscoordinated atoms that a fast quench leaves. U is the level at which a charge gains an electron less that at which it loses one. It is given only at sites where every carrier is on or beside the defect, and the spin on the Bi changes in both steps with no bond between anions made or broken, so its mean needn't be the difference of the mean levels. A carrier counts as spread if under about half of it lies in a sphere of 15 atoms' volume. So small a cell can't hold a shallow, hydrogen-like state. A state with no unpaired electron is spin-restricted. Each method has its own state of each charge, which is the lowest that it found, except that one with a spread carrier has to be 0.7 eV lower to count, and one with a carrier trapped elsewhere 0.5 eV. Charges that weren't tried can be lower, as the film itself can trap further carriers. A bond is any contact within 0.45 Å of the covalent radii's sum that no third atom bridges at over 80°. Formation energies have the Fermi level at the method's own valence edge, and exchange atoms with rhombohedral Bi and Si. They leave out what the glass itself gained, where undoing the defect shows a gain. If the Bi held all the change, its formal valence would be the charge plus 4. An atom's spin or share is that in its Voronoi cell.", "charges_tried": ["+1", "0", "−1", "−2"], "site": "4 of 6", "place_angstrom": [2.95, 5.78, 7.85], "bonds_of_the_Si_that_was_there_in_r2scan": "O at 1.61, O at 1.61, O at 1.62, O at 1.64 Å", "the_host_cells_atoms_by_number_of_bonds_in_r2scan": {"O": {"2": 72}, "Si": {"4": 36}}, "structure_before_relaxing_made_from_the_r2scan_host": {"lattice_angstrom": [[11.41, 0.223, 0.147], [0.223, 12.046, -0.093], [0.147, -0.094, 12.041]], "positions_angstrom": {"O1": [6.45, 6.72, 9.76], "O2": [2.23, 5.91, 9.3], "O3": [4.02, 2.93, 5.45], "O4": [10.4, 8.56, 7.47], "O5": [5.74, 7.65, 3.22], "O6": [7.11, 5.96, 4.76], "O7": [0.32, 7.21, 5.34], "O8": [8.82, 6.35, 10.98], "O9": [1.37, 2.46, 5.57], "O10": [2.19, 7.84, 0.59], "O11": [10.82, 7.59, 9.81], "O12": [8.54, 3.82, 3.38], "O13": [9.56, 9.75, 0.67], "O14": [0.62, 6.13, 2.06], "O15": [2.11, 3.49, 10.1], "O16": [2.99, 0.72, 0.73], "O17": [9.32, 1.79, 11.4], "O18": [7.53, 3.39, 10.34], "O19": [2.1, 5.39, -0.1], "O20": [8.38, 8.29, 9.2], "O21": [4.98, 0.57, 4.84], "O22": [0.73, 9.84, 1.33], "O23": [10.17, 10.09, 9.67], "O24": [11.16, 5.97, 7.54], "O25": [3.62, 11.52, 2.97], "O26": [10.0, 3.88, 6.52], "O27": [7.49, 8.54, 4.92], "O28": [10.43, 8.42, 2.69], "O29": [8.2, 3.86, 0.78], "O30": [3.13, 5.92, 2.19], "O31": [2.86, -0.24, 10.22], "O32": [2.95, 11.1, 7.57], "O33": [11.42, 5.29, 10.76], "O34": [10.65, 7.32, 0.34], "O35": [8.27, 2.16, 5.46], "O36": [7.47, 8.48, 11.68], "O37": [3.11, 10.21, 0.08], "O38": [9.35, 5.94, 2.15], "O39": [6.85, 1.59, 12.06], "O40": [8.44, 2.44, 8.03], "O41": [0.8, 11.22, 8.96], "O42": [5.89, 10.27, 3.75], "O43": [2.76, 7.3, 4.4], "O44": [5.35, 11.64, 11.32], "O45": [9.19, 6.81, 5.99], "O46": [11.1, 11.71, 11.49], "O47": [2.26, 4.69, 4.49], "O48": [6.73, 4.58, 8.16], "O49": [2.59, 4.38, 7.09], "O50": [1.54, 11.88, 5.49], "O51": [7.61, 9.15, 2.22], "O52": [5.39, 0.44, 1.81], "O53": [3.8, 2.08, 2.99], "O54": [6.28, 2.6, 3.87], "O55": [11.81, 1.99, 10.95], "O56": [10.29, 11.2, 2.79], "O57": [11.46, 3.49, 8.66], "O58": [3.84, 10.42, 5.31], "O59": [6.74, 5.4, 2.25], "O60": [1.11, 9.35, 10.81], "O61": [11.14, 1.33, 4.03], "O62": [2.44, 7.03, 6.97], "O63": [10.72, 1.42, 1.46], "O64": [1.68, 9.3, 5.96], "O65": [4.7, 5.42, 4.09], "O66": [1.8, 1.4, 8.53], "O67": [9.22, 4.8, 8.84], "O68": [4.54, 5.96, 8.07], "O69": [8.6, 1.27, 3.06], "O70": [7.46, 11.13, 0.4], "O71": [6.77, 7.05, 7.12], "O72": [10.57, 1.37, 6.57], "Si73": [7.89, 2.45, 3.93], "Si74": [8.23, 4.77, 2.11], "Si75": [3.82, 0.72, 2.11], "Si76": [6.12, 0.23, 0.39], "Si77": [1.97, 6.35, 1.17], "Si78": [8.0, 2.65, 11.69], "Si79": [3.76, 11.54, 11.54], "Si80": [0.41, 1.15, 5.37], "Si81": [2.25, 11.88, 8.77], "Si82": [7.95, 3.77, 8.85], "Si83": [1.83, 7.72, 5.65], "Si84": [2.46, 10.69, 6.08], "Si85": [10.61, 7.2, 6.61], "Si86": [1.05, 2.46, 9.49], "Si87": [10.56, 6.99, 1.92], "Si88": [4.66, 11.19, 4.19], "Si89": [10.52, 4.55, 7.9], "Si90": [2.54, 3.59, 5.66], "Si91": [7.95, 9.63, 0.71], "Si92": [9.93, 8.66, 9.0], "Si93": [10.43, 6.55, 10.97], "Si94": [10.15, 0.79, 2.86], "Si95": [11.5, 10.68, 10.33], "Si96": [10.6, 9.87, 1.92], "Si97": [6.05, 6.09, 3.54], "Si98": [10.74, 1.23, 11.89], "Si99": [1.75, 9.32, 0.18], "Si100": [3.17, 5.84, 3.8], "Si101": [6.7, 8.92, 3.54], "Si102": [7.73, 7.46, 10.43], "Si103": [1.66, 4.98, 10.49], "Si104": [4.8, 2.09, 4.31], "Si105": [9.32, 2.41, 6.65], "Si106": [7.63, 7.13, 5.74], "Si107": [6.13, 6.09, 8.27], "Bi108": [2.95, 5.78, 7.85]}}, "gap_in_hse06_ev": 7.47, "gap_in_r2scan_ev": 6.37, "levels": [{"charges": "+1/0", "above_valence_edge_in_hse06_ev": 1.6, "below_conduction_edge_in_hse06_ev": 5.87, "above_valence_edge_in_r2scan_ev": 0.7}, {"charges": "0/−1", "above_valence_edge_in_hse06_ev": 2.94, "below_conduction_edge_in_hse06_ev": 4.53, "above_valence_edge_in_r2scan_ev": 2.12}, {"charges": "−1/−2", "above_valence_edge_in_hse06_ev": 7.82, "below_conduction_edge_in_hse06_ev": -0.35, "above_valence_edge_in_r2scan_ev": 6.87, "notes_on_hse06": ["Here it lies above the conduction edge, so charge −2 is at best metastable."]}], "vertical_levels": [{"from_charge": "+1", "to_charge": "0", "above_valence_edge_in_hse06_ev": 2.94, "below_conduction_edge_in_hse06_ev": 4.53}, {"from_charge": "0", "to_charge": "+1", "above_valence_edge_in_hse06_ev": 0.22, "below_conduction_edge_in_hse06_ev": 7.25}, {"from_charge": "0", "to_charge": "−1", "above_valence_edge_in_hse06_ev": 4.12, "below_conduction_edge_in_hse06_ev": 3.35}, {"from_charge": "−1", "to_charge": "0", "above_valence_edge_in_hse06_ev": 1.9, "below_conduction_edge_in_hse06_ev": 5.57}, {"from_charge": "−2", "to_charge": "−1", "above_valence_edge_in_hse06_ev": 5.55, "below_conduction_edge_in_hse06_ev": 1.92}], "u_by_charge_in_hse06_ev": {"0": 1.34, "−1": 4.88}, "states_in_hse06": [{"charge": "+1", "unpaired_electrons": 0, "lowest_of_the_charges_tried_at_fermi_levels": "below 1.60 eV", "formation_energy_in_r2scan_ev": 6.58, "correction_included_in_hse06_ev": 0.59, "bonds_of_the_added_Bi": "O at 1.96, O at 1.96, O at 1.97, O at 1.98 Å", "unpaired_electrons_tried_in_either_method": [0], "starts": {"HSE06": 1, "r²SCAN": 7}, "largest_force_ev_per_angstrom": 0.034, "relaxed_positions_of_atoms_that_moved_over_0.15_angstrom": {"O2": [2.26, 6.17, 9.9], "O9": [1.27, 2.52, 5.39], "O10": [2.09, 7.72, 0.48], "O14": [0.57, 6.21, 2.25], "O15": [2.1, 3.64, 10.04], "O19": [1.96, 5.15, 0.25], "O24": [11.3, 5.9, 7.56], "O25": [3.75, 11.42, 2.95], "O27": [7.67, 8.5, 4.9], "O30": [3.11, 6.15, 2.35], "O33": [11.36, 5.24, 10.89], "O42": [6.0, 10.26, 3.92], "O43": [2.89, 7.37, 4.67], "O45": [9.3, 6.68, 5.97], "O47": [2.28, 4.82, 4.6], "O49": [2.44, 4.06, 7.14], "O50": [1.6, 12.0, 5.42], "O62": [2.2, 7.5, 7.24], "O64": [1.55, 9.47, 5.85], "O68": [4.68, 6.21, 7.87], "O71": [6.98, 7.1, 7.15], "Si77": [1.9, 6.36, 1.33], "Si83": [1.78, 7.9, 5.7], "Si100": [3.22, 5.96, 3.93], "Si103": [1.57, 4.96, 10.8], "Si107": [6.26, 6.17, 8.26], "Bi108": [2.77, 5.8, 8.03]}}, {"charge": "0", "unpaired_electrons": 1, "carriers": "on or beside the defect", "lowest_of_the_charges_tried_at_fermi_levels": "above 1.60 eV and below 2.94 eV", "formation_energy_in_r2scan_ev": 7.28, "bonds_of_the_added_Bi": "O at 2.00, O at 2.08, O at 2.10, O at 2.11 Å", "atoms_with_most_spin": [{"atom": "O2", "spin": 0.25, "from_the_added_atom_angstrom": 2.1, "bonds": "Si at 1.62, Bi at 2.10 Å"}, {"atom": "Bi108", "spin": 0.23}, {"atom": "O68", "spin": 0.23, "from_the_added_atom_angstrom": 2.1, "bonds": "Si at 1.61, Bi at 2.08 Å"}, {"atom": "O49", "spin": 0.19, "from_the_added_atom_angstrom": 2.1, "bonds": "Si at 1.61, Bi at 2.11 Å"}], "unpaired_electrons_tried_in_either_method": [1], "starts": {"HSE06": 1, "r²SCAN": 12}, "largest_force_ev_per_angstrom": 0.023, "relaxed_positions_of_atoms_that_moved_over_0.15_angstrom": {"O2": [2.3, 6.23, 10.04], "O4": [10.28, 8.41, 7.44], "O7": [0.51, 7.23, 5.43], "O9": [1.29, 2.41, 5.33], "O10": [2.07, 7.76, 0.53], "O14": [0.55, 6.26, 2.31], "O15": [2.1, 3.67, 10.17], "O19": [1.92, 5.16, 0.37], "O20": [8.41, 8.43, 9.35], "O23": [10.3, 10.12, 9.48], "O27": [7.69, 8.52, 4.86], "O30": [3.1, 6.28, 2.43], "O32": [3.03, 11.31, 7.54], "O33": [11.37, 5.29, 10.93], "O41": [0.88, 11.35, 8.95], "O42": [5.98, 10.27, 3.91], "O43": [3.02, 7.26, 4.87], "O45": [9.47, 6.71, 5.64], "O49": [2.27, 4.13, 7.04], "O62": [2.25, 7.25, 7.42], "O64": [1.72, 9.37, 6.12], "O66": [1.95, 1.53, 8.69], "O68": [4.94, 6.48, 7.61], "O71": [7.39, 7.07, 7.16], "Si77": [1.89, 6.4, 1.4], "Si83": [1.93, 7.79, 5.95], "Si90": [2.44, 3.51, 5.56], "Si100": [3.23, 5.92, 3.99], "Si103": [1.6, 5.03, 10.88], "Si106": [7.91, 7.1, 5.63], "Si107": [6.43, 6.23, 8.16], "Bi108": [3.14, 5.64, 8.22]}}, {"charge": "−1", "unpaired_electrons": 0, "carriers": "on or beside the defect", "lowest_of_the_charges_tried_at_fermi_levels": "above 2.94 eV", "formation_energy_in_r2scan_ev": 9.4, "correction_included_in_hse06_ev": 0.23, "bonds_of_the_added_Bi": "O at 2.05, O at 2.18, O at 2.20, O at 2.21 Å", "unpaired_electrons_tried_in_either_method": [0, 2], "starts": {"HSE06": 1, "r²SCAN": 21}, "largest_force_ev_per_angstrom": 0.029, "relaxed_positions_of_atoms_that_moved_over_0.15_angstrom": {"O1": [6.59, 6.76, 9.67], "O2": [2.25, 6.25, 10.09], "O4": [10.27, 8.41, 7.42], "O7": [0.58, 7.25, 5.48], "O9": [1.32, 2.29, 5.28], "O14": [0.53, 6.29, 2.36], "O15": [2.07, 3.66, 10.27], "O19": [1.87, 5.16, 0.43], "O20": [8.42, 8.49, 9.36], "O23": [10.35, 10.12, 9.43], "O27": [7.7, 8.53, 4.83], "O28": [10.25, 8.46, 2.71], "O30": [3.1, 6.27, 2.47], "O32": [3.06, 11.39, 7.52], "O33": [11.34, 5.27, 10.96], "O36": [7.31, 8.51, 11.71], "O41": [0.92, 11.35, 8.96], "O42": [5.96, 10.26, 3.9], "O43": [3.07, 7.2, 4.92], "O45": [9.54, 6.75, 5.53], "O49": [2.21, 4.11, 7.01], "O50": [1.43, 11.73, 5.48], "O56": [10.12, 11.15, 2.68], "O57": [11.42, 3.46, 8.8], "O61": [11.02, 1.16, 3.98], "O62": [2.31, 7.03, 7.49], "O63": [10.58, 1.38, 1.43], "O64": [1.86, 9.27, 6.32], "O66": [1.97, 1.56, 8.75], "O68": [5.01, 6.58, 7.53], "O71": [7.55, 7.06, 7.15], "Si77": [1.88, 6.4, 1.45], "Si80": [0.34, 1.02, 5.28], "Si81": [2.37, 12.02, 8.81], "Si83": [2.03, 7.68, 6.08], "Si85": [10.74, 7.13, 6.54], "Si86": [1.08, 2.57, 9.64], "Si90": [2.41, 3.47, 5.59], "Si94": [10.01, 0.72, 2.81], "Si100": [3.25, 5.87, 4.02], "Si103": [1.58, 5.08, 10.91], "Si106": [7.98, 7.11, 5.6], "Si107": [6.45, 6.29, 8.08], "Bi108": [3.33, 5.47, 8.34]}}, {"charge": "−2", "unpaired_electrons": 1, "carriers": "on or beside the defect", "formation_energy_in_r2scan_ev": 16.27, "correction_included_in_hse06_ev": 1.2, "bonds_of_the_added_Bi": "O at 2.09, O at 2.23, O at 2.25 Å", "atoms_with_most_spin": [{"atom": "Bi108", "spin": 0.67}], "unpaired_electrons_tried_in_either_method": [1], "starts": {"HSE06": 1, "r²SCAN": 29}, "largest_force_ev_per_angstrom": 0.025, "relaxed_positions_of_atoms_that_moved_over_0.15_angstrom": {"O1": [6.58, 6.83, 9.51], "O2": [1.96, 6.3, 10.25], "O3": [3.67, 2.86, 5.61], "O4": [10.27, 8.33, 7.41], "O5": [5.75, 7.71, 3.41], "O7": [0.66, 7.33, 5.52], "O8": [8.72, 6.46, 11.03], "O9": [1.19, 2.27, 4.88], "O10": [1.97, 7.8, 0.77], "O12": [8.34, 3.76, 3.31], "O13": [9.39, 9.61, 0.5], "O14": [0.38, 6.27, 2.42], "O15": [2.05, 3.67, 10.47], "O17": [9.38, 1.96, 11.31], "O18": [7.68, 3.58, 10.19], "O19": [1.79, 5.17, 0.57], "O20": [8.45, 8.55, 9.36], "O21": [4.93, 0.6, 5.03], "O22": [0.47, 9.81, 1.34], "O23": [10.46, 10.06, 9.35], "O24": [11.35, 5.93, 7.5], "O25": [4.0, 11.47, 2.91], "O26": [10.3, 3.73, 6.48], "O27": [7.86, 8.51, 4.7], "O28": [10.08, 8.41, 2.68], "O29": [7.93, 3.83, 0.73], "O30": [2.95, 6.31, 2.64], "O31": [3.02, -0.53, 10.3], "O32": [3.09, 11.45, 7.53], "O33": [11.21, 5.15, 11.12], "O36": [7.2, 8.56, 11.61], "O37": [2.97, 10.16, 0.33], "O38": [9.2, 5.86, 2.09], "O39": [6.85, 1.57, 11.65], "O41": [0.97, 11.4, 9.02], "O42": [6.11, 10.32, 4.07], "O43": [3.13, 7.3, 5.07], "O44": [5.36, 11.45, 11.51], "O45": [9.64, 6.7, 5.49], "O46": [10.9, 11.7, 11.33], "O47": [2.22, 4.77, 4.67], "O48": [7.12, 4.74, 7.98], "O49": [1.38, 3.76, 6.98], "O51": [7.36, 9.25, 2.1], "O52": [5.55, 0.81, 1.72], "O54": [6.13, 2.67, 4.19], "O55": [11.97, 1.9, 11.26], "O56": [9.82, 11.06, 2.64], "O57": [11.45, 3.22, 8.99], "O61": [10.88, 0.92, 3.95], "O62": [2.42, 7.33, 7.65], "O63": [10.4, 1.27, 1.46], "O64": [1.81, 9.4, 6.33], "O66": [2.21, 1.54, 9.02], "O67": [9.65, 4.74, 8.7], "O68": [5.13, 6.36, 7.29], "O69": [8.3, 1.21, 3.12], "O71": [7.6, 7.2, 7.06], "O72": [10.58, 1.21, 6.49], "Si73": [7.73, 2.45, 4.02], "Si74": [8.03, 4.73, 2.06], "Si75": [3.98, 0.78, 2.14], "Si77": [1.77, 6.41, 1.58], "Si78": [7.99, 2.73, 11.5], "Si79": [3.75, 11.4, 11.7], "Si80": [0.3, 0.96, 5.16], "Si81": [2.46, 11.99, 8.9], "Si82": [8.3, 3.91, 8.72], "Si83": [2.07, 7.8, 6.19], "Si85": [10.82, 7.07, 6.53], "Si86": [1.17, 2.49, 9.83], "Si87": [10.37, 6.97, 1.99], "Si88": [4.8, 11.2, 4.3], "Si89": [11.13, 4.33, 7.78], "Si90": [2.09, 3.43, 5.6], "Si91": [7.78, 9.67, 0.6], "Si94": [9.79, 0.62, 2.81], "Si96": [10.33, 9.78, 1.83], "Si99": [1.6, 9.28, 0.29], "Si100": [3.21, 5.94, 4.19], "Si103": [1.45, 5.06, 11.05], "Si104": [4.63, 2.13, 4.53], "Si106": [8.08, 7.12, 5.53], "Si107": [6.56, 6.28, 7.94], "Bi108": [3.45, 5.8, 8.64]}}], "notes_on_the_results": {"warnings": ["HSE06 often shares a hole between two O in silica, as at five of our six sites of Al there, where spin resonance finds it on one."]}}